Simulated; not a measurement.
{"formula": "Ni2Sc2O7", "space_group": "Fd-3m", "property": "point defect", "of": {"defect": "C on O's site", "site": ["O", "48f", 0.335, 0.125, 0.125]}, "method": {"name": "HSE06 supercell at one k-point, with the atoms held where r²SCAN left them after a search in PBEsol, and corrected for its size", "program": "VASP 6.6.1, with our DFT code for the band gap and the permittivities, and pydefect 0.10.1 for the correction"}, "notes": ["Each charge's spin was chosen at a k-point that splits degenerate levels, and in PBEsol unless another came close there, so a higher one may be the true one. Only the nearest neighbours are listed, so longer bonds may be left out. The host's Ni may turn high-spin beside a defect, which wasn't sought, so lower states may have been missed."], "caution": "Some of these results are doubtful; see the notes after them.", "values": {"host_band_gap_eV": 2.0, "stable_charges": null, "transition_levels": [{"charges": "+3/+2", "above_valence_band_eV": null, "below_conduction_band_eV": null}, {"charges": "+2/+1", "above_valence_band_eV": null, "below_conduction_band_eV": null}, {"charges": "+1/0", "above_valence_band_eV": null, "below_conduction_band_eV": null}]}, "structure": {"origin_choice": 2, "cell": {"a": 9.449}, "sites": [["Ni", "16c", 0, 0, 0], ["Sc", "16d", 0.5, 0.5, 0.5], ["O", "8b", 0.375, 0.375, 0.375], ["O", "48f", 0.335, 0.125, 0.125]], "relaxed_in": "r²SCAN", "starting_structure": "a guess, made by putting other elements into another crystal's structure, and relaxing or resizing it with learned potentials"}, "ground_state": {"method": "r²SCAN", "program": "our DFT code", "energy_above_hull_meV_per_atom": 0, "magnetic_order": "none"}, "notes_on_the_results": {"notes": ["Charges from +4 to −2 were calculated, in a supercell of 88 atoms whose images lie 9.4 Å apart. There, at one mean-value k-point, away from Γ, VASP relaxed 25 defect structures with PBEsol, and then, with r²SCAN, the best at each charge that the defect held. A relaxation stops, often at its first step in the second functional, once it is predicted to gain under 4 meV more in the first or 8 meV in the second, and that gain is counted. One that runs out of steps may have up to 50 meV left. The size correction (after Kumagai and Oba) uses a static permittivity of 22. Of two sites it is on the one that is lowest at a charge of −2, by 4.18 eV in PBEsol. Its other charges were started only there, and on another site its levels may differ.", "VASP then ran HSE06 on five of the defect's structures and on the perfect cell, with the atoms held. Those are the states that were stable in r²SCAN or might become so, and the hybrid hasn't tested any other charge. The valence-band top is the perfect cell's highest level, moved by r²SCAN's step from its k-point to the true top, and the gap of 2.0 eV is HSE06's by our DFT code.", "A carrier that is widely spread in r²SCAN isn't shown to be localised in the hybrid. In so small a cell its exchange with itself and the size correction then make its level too deep, so that isn't settled.", "As the Fermi level rises through the gap, the defect's charge seems to go from +3 to +2, then +1, then 0. (+3/+2) isn't settled, and came out 1.56 eV above the valence-band top and 0.44 eV below the conduction-band bottom. (+2/+1) isn't settled: at a charge of +1, a further electron may well be held like the one before it, but this method can't show by how much. (+1/0) isn't settled: at a charge of +1, a further electron may well be held like the one before it, but this method can't show by how much. It isn't known whether the defect can turn negative.", "Counting from the valence-band top, the study from r²SCAN's energies, in the same gap, has (+4/+3) at 0.34 eV; (+3/+2) not settled; (+2/+1) not settled; (+1/0) not settled. Not all of that study's levels are settled.", "At a charge of +2, with four unpaired electrons and 58% of the atoms' spin on three Ni, it has 2 O at 1.26 Å and 1 Ni at 1.85 Å, where O had 2 Ni at 1.85 Å and 2 Sc at 2.29 Å (of which 1 Ni is now 3.56 Å away and 2 Sc are now 3.23 Å away), and lies 1.8 Å off the site, and one Ni atom has moved 1.1 Å off its site. At a charge of +3, with one unpaired electron and 70% of the atoms' spin on one Ni, it has 2 O at 1.26 Å and 1 Ni at 1.83 Å, where O had 2 Ni at 1.85 Å and 2 Sc at 2.29 Å (of which 1 Ni is now 3.55 Å away and 2 Sc are now 3.23 Å away), and lies 1.8 Å off the site, and one Ni atom has moved 1.1 Å off its site.", "At a charge of +2, HSE06 leaves a force of 1.9 eV/Å, net of any in the perfect cell, on an atom, so that state might gain up to some tenths of an eV by relaxing.", "These further numbers aren't settled. By HSE06's own states, at +4, +3, +2, +1 and 0, (+2/+1) lies 0.47 eV inside the conduction band, and (+1/0) lies 0.63 eV inside the conduction band. The energy of so spread an electron depends on the cell. At its one k-point, the perfect crystal's lowest empty level lies 0.21 eV above the conduction-band bottom, and the electron gains up to 0.16 eV by exchange with itself.", "The remaining notes are on the crystal's structure and ground state.", "At its size, the gap in r²SCAN is typically 20 to 40% too narrow, by our tests, and can be under half the real one."], "on_the_method": {"known_error": "Only two deep acceptors' levels were checked, which were 0.06 and 0.13 eV deeper than measured."}}, "run_times": {"this_property": ["Our DFT code, r²SCAN single point (22 atoms, 4×4×4 k-mesh): 8 s on 4 vCPUs (Intel Xeon).", "Our DFT code, HSE06 single point (22 atoms, 4×4×4 k-mesh): 49 s on 16 vCPUs (Intel Xeon).", "Our DFT code, r²SCAN single point with band energies (22 atoms, 5×5×5 k-mesh, bands at 4 k-points): 10 s on 4 vCPUs (Intel Xeon).", "Our DFT code, r²SCAN DFPT Γ-point phonons, permittivity and Born charges with their ground state (22 atoms, 5×5×5 k-mesh, further k-points of its own for the field's response): 97 s on 16 vCPUs (Intel Xeon).", "pydefect, finite-size charge corrections, 32 runs: 2 to 4 s each on 4 vCPUs, summing to 83 s.", "Its runs, timed or not, include those on the perfect crystal, and the semilocal search for the defect's structures."]}}